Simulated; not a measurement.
{"title": "Diffusion of B through MoSi₂, as an interstitial", "series": ["B in silicides, between the sites", "Light impurities in MoSi₂, between the sites"], "method": "Plane-wave PAW DFT in VASP 6.6.1, in a neutral periodic cell of the ideal crystal, of fixed size, with no spin–orbit coupling. The supercells have no spin, though PBEsol tested the guest's main structures for a moment. The learned potentials PET-OMat-S 1.0 and PET-MAD-S 1.6 proposed structures and shaped the optimiser's steps, and give none of the values. r²SCAN relaxed them with quicker settings: a coarse 2×2×2 k-mesh, a smearing of 0.2 eV, a cutoff of 400 eV, and softer PAW datasets, some with fewer semicore shells. Those also gave the guest's force constants, by central differences with the host held still. Its final energies are single points at 500 eV, with the recommended or harder datasets, on a 4×4×4 mesh in the coarse mesh's density (Harris's energy), extrapolated from a smearing of 0.1 eV to none. For those each structure was given any symmetry that it had within 0.1 Å, and stretched to those datasets' lattice, which was relaxed at 800 eV. r²SCAN+rVV10, PBEsol and RPBE gave single points at those structures on the coarse mesh, stretched to each one's own lattice (for r²SCAN+rVV10 only to first order, by the pressure), and take r²SCAN's correction for the mesh and its force constants. Each relaxed its own gases and elements.", "search": "Between them the potentials found 11 forms and tried 60 paths. r²SCAN's runs on those that could matter numbered 10 for single points, 1 for relaxations and 5 for searches for saddles. Each new saddle that converged was followed down to its ends. Twenty random cases were searched again, harder and from another seed but with the same potentials. They gave no path that was over 0.02 eV (1%) lower. The guest may push out a host atom that stays near, but the crystal has no other defect. In a real film, grain boundaries are often much faster than the lattice.", "definitions": "A migration barrier is the highest saddle of the lowest path found on which the guest can travel without end in those directions, over its lowest form. Directions are on the conventional cell's three axes. The diffusivity is a lone interstitial's, from harmonic transition-state theory for each hop found, summed over the crystal's network of them. It counts only the guest's own vibrations, and leaves out the host's, tunnelling, recrossing, expansion, melting and changes of phase. The theory fails where a barrier is under a few kT, and an error of 0.1 eV is 0.75 decades at 400 °C. The activation energy and D₀ are those of the tangent to ln D against 1/kT. The permeability is the interstitials' steady flux times a film's thickness, with 1 bar of each named gas on one side and no guest on the other. It assumes a dilute solution, surfaces in equilibrium with the gases, and that no compound of the guest forms, so under a reactive gas it's only a coefficient, to be scaled down to the guest's real activity. A relaxation volume is the defect's swelling of the crystal at a fixed shape: the rise in the cell's pressure times its volume, over the bulk modulus for an even scaling of the perfect crystal. A free crystal's can differ much where the crystal is anisotropic or its atoms shift under pressure, and a small one even in sign. The strain energy is roughly what the even swelling would release, and hasn't been taken off.", "known_errors": "The main method was set against measurements of B, C, N or O in compounds: 1 of its activation energies was off by 8% (0.17 eV too high). That had too few cases for a verdict. Any other quantity here is unchecked. In tests, a still finer mesh moved barriers by up to 0.04 eV (3%) in eight cases, harder datasets at 600 eV by up to 0.01 eV (1%) in six, and a self-consistent density by as much in five. The fine mesh's own correction can be 0.2 eV (about 10%), so the path that the coarse one chose may not be quite the lowest. The cell's size wasn't tested. Relaxation volumes come from the coarse mesh, and were up to 12% off for five interstitials, and probably about 20% for copper's vacancy, though one doubtful test gave 50%. A hop that seemed to lie well under the highest had only one single point, which can miss its top.", "doubts": ["Some of these results are doubtful; see the notes after them."], "host": {"name": "MoSi₂", "structure": "tetragonal MoSi₂ type", "space_group": "I4/mmm (139)", "r²SCAN lattice constants, Å": [3.204, 3.204, 7.823], "r²SCAN bulk modulus, under a uniform stretch with no relaxation, GPa": 222, "supercell": "192 sites, about 15 Å or more from their images", "formation energy, eV per atom": {"r²SCAN": -0.46, "r²SCAN+rVV10": -0.49, "PBEsol": -0.6, "RPBE": -0.47}, "r²SCAN mean Bader charges, e": {"Mo": 0.13, "Si": -0.07}}, "traps": "In r²SCAN, the Mo vacancy binds this guest by 0.67 eV. In r²SCAN, the Si vacancy binds this guest by 2.82 eV. With vacancies in equilibrium, r²SCAN has at most about 10^-4 of the guests as interstitials at 400 °C. So a measured diffusivity would be that much lower, unless the guest moves faster with vacancies, which wasn't calculated. Such traps lower the effective diffusivity, but not the steady permeation by interstitials.", "values": {"migration barrier along [0 0 1], eV": {"static": {"r²SCAN": 2.41, "r²SCAN+rVV10": 2.45, "PBEsol": 2.19, "RPBE": 2.03}, "with zero-point energies": {"r²SCAN": 2.38, "r²SCAN+rVV10": 2.42, "PBEsol": 2.16, "RPBE": 2.0}}, "migration barrier in all three dimensions, eV": {"static": {"r²SCAN": 2.72, "r²SCAN+rVV10": 2.75, "PBEsol": 2.67, "RPBE": 2.51}, "with zero-point energies": {"r²SCAN": 2.67, "r²SCAN+rVV10": 2.7, "PBEsol": 2.63, "RPBE": 2.46}}, "agreement": "r²SCAN, r²SCAN+rVV10, PBEsol and RPBE put the lowest static barrier from 2.03 to 2.45 eV, a spread of 17% of r²SCAN's value.", "diffusivity in the fastest direction": {"direction, in r²SCAN at 400 °C": "along [0 0 1]", "log₁₀ D, with D in m²/s": {"100 °C": {"r²SCAN": -38.5, "r²SCAN+rVV10": -38.9, "PBEsol": -35.5, "RPBE": -33.3}, "400 °C": {"r²SCAN": -24.0, "r²SCAN+rVV10": -24.2, "PBEsol": -22.3, "RPBE": -21.1}, "800 °C": {"r²SCAN": -17.2, "r²SCAN+rVV10": -17.4, "PBEsol": -16.2, "RPBE": -15.5}}, "activation energy at 400 °C, eV": {"r²SCAN": 2.41, "r²SCAN+rVV10": 2.45, "PBEsol": 2.18, "RPBE": 2.03}, "log₁₀ D₀ at 400 °C, with D₀ in m²/s": {"r²SCAN": -5.9, "r²SCAN+rVV10": -5.9, "PBEsol": -6.0, "RPBE": -6.0}}, "diffusivity in the slowest direction": {"direction, in r²SCAN at 400 °C": "within the (0 0 1) plane", "log₁₀ D, with D in m²/s": {"100 °C": {"r²SCAN": -42.4, "r²SCAN+rVV10": -42.8, "PBEsol": -41.9, "RPBE": -39.7}, "400 °C": {"r²SCAN": -26.2, "r²SCAN+rVV10": -26.4, "PBEsol": -25.9, "RPBE": -24.7}, "800 °C": {"r²SCAN": -18.6, "r²SCAN+rVV10": -18.8, "PBEsol": -18.4, "RPBE": -17.7}}, "activation energy at 400 °C, eV": {"r²SCAN": 2.7, "r²SCAN+rVV10": 2.73, "PBEsol": 2.66, "RPBE": 2.5}, "log₁₀ D₀ at 400 °C, with D₀ in m²/s": {"r²SCAN": -5.9, "r²SCAN+rVV10": -5.9, "PBEsol": -5.9, "RPBE": -5.9}}, "log₁₀ of the permeability in the fastest direction, in atoms m⁻¹ s⁻¹": {"under B₂H₆ and H₂": {"100 °C": {"r²SCAN": -32.0, "r²SCAN+rVV10": -31.1, "PBEsol": -27.6, "RPBE": -26.6}, "400 °C": {"r²SCAN": -5.3, "r²SCAN+rVV10": -4.9, "PBEsol": -2.9, "RPBE": -2.4}, "800 °C": {"r²SCAN": 7.2, "r²SCAN+rVV10": 7.5, "PBEsol": 8.6, "RPBE": 9.0}}}}, "the lowest form, in r²SCAN": {"form": "The guest lies 1.73 Å from the nearest site, which is one of Si.", "guest's nearest atoms' distances, Å": {"Si": [1.99, 1.99, 1.99, 1.99], "Mo": [2.48, 2.48, 2.48, 2.48]}, "guest's Bader charge, e": -2.16, "guest's Bader volume, Å³": 11.8, "quanta of the guest's vibrations, meV": [62, 86, 86], "relaxation volume, Å³": 5.9, "strain energy of the fixed cell, eV": 0.01, "atoms around the guest (x y z from it, Å)": "Si 0.00 -1.86 -0.72; Si -1.86 0.00 0.72; Si 0.00 1.86 -0.72; Si 1.86 0.00 0.72; Mo 0.00 1.58 1.91; Mo 1.58 0.00 -1.91; Mo -1.58 0.00 -1.91; Mo 0.00 -1.58 1.91"}, "the highest saddle for travel along [0 0 1], in r²SCAN": {"on a hop in which": "the guest moves 1.92 Å", "form": "The guest lies 1.68 Å from the nearest site, which is one of Si.", "guest's nearest atoms' distances, Å": {"Si": [1.97, 1.97, 2.49, 2.49, 2.55, 2.55], "Mo": [2.02, 2.02]}, "guest's Bader charge, e": -1.41, "guest's Bader volume, Å³": 10.1, "quanta of the guest's vibrations across the path, meV": [85, 91], "relaxation volume, Å³": 11.6, "strain energy of the fixed cell, eV": 0.04, "atoms around the guest (x y z from it, Å)": "Si -1.89 0.00 -0.56; Si 1.89 0.00 -0.56; Mo 0.00 1.86 0.80; Mo 0.00 -1.86 0.80; Si 0.00 -1.66 -1.86; Si 0.00 1.66 -1.86; Si 1.55 0.00 2.03; Si -1.55 0.00 2.03"}, "the highest saddle for travel in all three dimensions, in r²SCAN": {"on a hop in which": "the guest moves 2.41 Å", "form": "The guest is on a site of Si, 0.59 Å from its centre. An atom of Si (2.0 Å from the guest) lies off the sites, or shares one.", "guest's nearest atoms' distances, Å": {"Si": [1.96, 2.35, 2.49, 2.49], "Mo": [2.19, 2.19]}, "guest's Bader charge, e": -0.76, "guest's Bader volume, Å³": 9.8, "quanta of the guest's vibrations across the path, meV": [53, 84], "relaxation volume, Å³": 10.8, "strain energy of the fixed cell, eV": 0.03, "atoms around the guest (x y z from it, Å)": "Si 1.78 0.00 -0.82; Mo -1.09 1.60 1.02; Mo -1.09 -1.60 1.02; Si 0.51 0.00 2.30; Si -1.08 -1.59 -1.58; Si -1.08 1.59 -1.58; Si -2.72 0.00 -0.27; Mo 2.13 -1.62 1.02; Mo 2.13 1.62 1.02; Mo 0.51 0.00 -2.90; Si 0.48 3.24 -0.25; Si 0.48 -3.24 -0.25; Si 2.16 1.99 -1.67; Si 2.16 -1.99 -1.67"}, "path": {"about": "These hops can be repeated without end, with any steps between forms that differ by under 0.35 Å, which are taken to have no barrier and aren't listed. Energies here are r²SCAN's with the quicker settings, which can be 0.1 eV or more off, over form A, which is the lowest. A form with no energy wasn't fully relaxed in DFT, and its shape may be a learned potential's.", "forms": {"A": {"energy, eV": 0.0, "form": "The guest lies 1.73 Å from the nearest site, which is one of Si.", "guest's nearest atoms' distances, Å": {"Si": [1.99, 1.99, 1.99, 1.99], "Mo": [2.48, 2.48, 2.48, 2.48]}}, "B": {"energy, eV": null, "form": "The guest lies 1.6 Å from the nearest site, which is one of Mo.", "guest's nearest atoms' distances, Å": {"Mo": [1.92, 1.92], "Si": [2.1, 2.1, 2.12, 2.12]}}}, "hops": [{"from": "A", "to": "B", "in which": "the guest moves 1.92 Å", "top, eV": 2.45}, {"from": "B", "to": "A", "in which": "the guest moves 1.92 Å", "top, eV": 2.45}]}, "notes_on_the_results": {"doubts": ["Vacancies' energies converge slowly with the cell's size in MoSi₂ and WSi₂. "]}, "run_times": ["a perfect crystal, relaxed in r²SCAN in VASP, 5 runs (1 to 12 atoms): 74 to 603 s each on 32 vCPUs (AMD EPYC, Intel Xeon).", "a perfect crystal, relaxed in PBEsol in VASP, 4 runs (1 to 12 atoms): 35 to 330 s each on 32 vCPUs (AMD EPYC, Intel Xeon).", "a perfect crystal, relaxed in RPBE in VASP, 4 runs (1 to 12 atoms): 33 to 336 s each on 32 vCPUs (AMD EPYC, Intel Xeon).", "a perfect crystal, relaxed in r²SCAN+rVV10 in VASP, 4 runs (1 to 12 atoms): 50 to 656 s each on 32 vCPUs (AMD EPYC, Intel Xeon).", "a reference gas, relaxed in r²SCAN in VASP, with its vibrations, 2 runs (2 to 8 atoms): 197 to 926 s each on 16 vCPUs (AMD EPYC).", "a reference gas, relaxed in PBEsol in VASP, with its vibrations, 2 runs (2 to 8 atoms): 195 to 347 s each on 16 vCPUs (AMD EPYC).", "a reference gas, relaxed in RPBE in VASP, with its vibrations, 2 runs (2 to 8 atoms): 90 to 338 s each on 16 vCPUs (AMD EPYC).", "a reference gas, relaxed in r²SCAN+rVV10 in VASP, with its vibrations, 2 runs (2 to 8 atoms): 550 to 2,376 s each on 16 vCPUs (AMD EPYC).", "single points in r²SCAN and r²SCAN+rVV10 in VASP, with Bader charges by critic2, and r²SCAN's levels on the fine mesh, 4 runs (192 to 193 atoms): 5,905 to 8,563 s each on 32 vCPUs (AMD EPYC, Intel Xeon).", "a PBEsol single point in VASP, on the coarse mesh, 4 runs (192 to 193 atoms): 1,391 to 1,673 s each on 16 vCPUs (AMD EPYC).", "a RPBE single point in VASP, on the coarse mesh, 4 runs (192 to 193 atoms): 1,538 to 2,866 s each on 16 vCPUs (AMD EPYC).", "a search for forms and paths with the learned potential PET-OMat-S 1.0, which only proposes structures (193 atoms): 995 s on 8 vCPUs (AMD EPYC).", "a search for forms and paths with the learned potential PET-MAD-S 1.6, which only proposes structures (193 atoms): 1,622 s on 8 vCPUs (AMD EPYC).", "the choice of the next runs, with any further paths from the learned potential PET-OMat-S 1.0, 7 runs: 2 to 3 s each on 4 vCPUs (AMD EPYC, Intel Xeon).", "a r²SCAN single point in VASP, to screen a proposed structure, 10 runs (193 atoms): 1,140 to 2,781 s each on 16 vCPUs (AMD EPYC, Intel Xeon).", "a r²SCAN relaxation in VASP, with the guest's force constants (193 atoms): 5,237 s on 32 vCPUs (AMD EPYC).", "a r²SCAN search for a saddle in VASP, with the guest's force constants and a descent to its ends, 4 runs (193 atoms): 2,545 to 15,375 s each on 32 vCPUs (AMD EPYC, Intel Xeon).", "a r²SCAN search for a saddle in VASP, from an elastic band, with the guest's force constants and a descent to its ends (193 atoms): 21,895 s on 32 vCPUs (AMD EPYC).", "PBEsol single points in VASP, with and without spin, 2 runs (193 atoms): 3,364 to 3,400 s each on 16 vCPUs (AMD EPYC)."]}